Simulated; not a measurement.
{"material": "amorphous Si₀.₈Al₀.₂O₁.₉ on GaN", "family": "amorphous insulators on GaN and silicon carbide", "design": {"channel": "GaN", "host": "Si", "guest": "Al", "share": 0.2, "nitrogen": 0}, "what": "one cell of amorphous Si₀.₈Al₀.₂O₁.₉", "formula": "Al8O76Si32", "method": "Quenched from the melt with the learned potential PET-MAD, which also gave the vibrations, and relaxed with its cell in r²SCAN (our DFT code). The gap with vibrations is from one snapshot, so its difference from the gap at rest is noisy. A gap is at Γ. It passes over one filled level for every 20 anions, and up to as many empty ones that are spread over fewer than ten atoms. The optical permittivity is from r²SCAN in VASP.", "check_against_measurements": {"summary": "Barriers for holes were compared with 18 photoemission values from three groups, mostly of simple oxides on GaN. A change of insulator within one group's values was 0.63 eV off, against 1.03 eV for predicting no change, but among the metal oxides alone it was hardly better than predicting no change. Barriers for electrons failed the same check (1.6 eV off, no better than no change), and oxynitrides, the interface's own dipole and the other properties are unchecked.", "properties": {"barrier for holes": {"bar": "missed, with an error in a change of 0.63 eV, where 0.5 was allowed and predicting no change gives 1.03", "least_change_taken_as_resolved": "0.65 eV"}}, "failed": {"barrier for electrons": "an error in a change of 1.63 eV, against a bar of 0.50 and 1.60 for predicting no change"}}, "known_limit": "Against 12 measured cases on GaN and SiC, ten of this method's conduction edges were within about 0.8 eV, as often high as low. MgO's was about 3 eV too low, and that of an oxide of Al and Ti 1.5 eV too high. So a change in the barrier for electrons between insulators was no better than predicting none.", "caveats": ["By our own rule, a cell is partly crystallised if its cations' strongest Bragg peak is over half a perfect crystal's. Glassy ones have 0.15 to 0.4 of it, and some lie between.", "The hybrid's gaps of these glasses can miss those of real films by about 2 eV either way. Silica's is 9.9 eV against a measured 8.9 (Afanas'ev and Stesmans, 2000), and MgO's barriers on GaN are 2.3 eV for holes and 0.1 for electrons, against a measured 1.2 and 2.8 (Supardan and colleagues, 2019)."], "quench_ps": 13.8, "partly_crystallised": false, "density_g_cm3": 2.244, "optical_permittivity_zz": 2.137, "gap_ev": {"r2scan": 5.449, "hse06": 6.557, "dielectric_dependent_pbe0": 9.586, "dielectric_dependent_pbe0_with_vibrations": 9.342}, "cations": {"Al": {"anions_around": 4.25, "median_bond_angstrom": 1.751}, "Si": {"anions_around": 4.0, "median_bond_angstrom": 1.622}}, "largest_force_left_ev_angstrom": 0.063, "structure_from_learned_potential": {"lattice_angstrom": [[11.962, 0.0, 0.0], [0.0, 11.962, 0.0], [0.0, 0.0, 11.962]], "sites_fractional": [["O", 0.5802, 0.7645, 0.9251], ["Si", 0.0446, 0.0584, 0.4905], ["O", 0.3798, 0.9844, 0.5622], ["Si", 0.9382, 0.0769, 0.055], ["Si", 0.0882, 0.907, 0.2886], ["O", 0.0269, 0.5976, 0.3481], ["O", 0.8118, 0.2585, 0.7972], ["Si", 0.3779, 0.2667, 0.146], ["Al", 0.2424, 0.8282, 0.7641], ["O", 0.6402, 0.1507, 0.8913], ["O", 0.8135, 0.6125, 0.874], ["O", 0.7437, 0.039, 0.3623], ["O", 0.2187, 0.634, 0.4527], ["O", 0.5087, 0.7897, 0.1264], ["Si", 0.768, 0.1502, 0.8614], ["O", 0.8635, 0.496, 0.0307], ["O", 0.5216, 0.9722, 0.9948], ["Si", 0.5521, 0.3149, 0.3409], ["O", 0.8758, 0.8191, 0.8132], ["O", 0.2502, 0.9683, 0.7943], ["O", 0.2886, 0.1673, 0.1806], ["Si", 0.2852, 0.2664, 0.6188], ["O", 0.6313, 0.8336, 0.3912], ["Si", 0.3608, 0.6299, 0.8864], ["O", 0.0116, 0.4117, 0.4626], ["O", 0.9484, 0.9403, 0.0027], ["Si", 0.7721, 0.3826, 0.3626], ["Al", 0.8745, 0.9868, 0.2794], ["O", 0.1138, 0.3405, 0.0124], ["Si", 0.5972, 0.489, 0.5023], ["O", 0.0876, 0.3962, 0.2552], ["Al", 0.7893, 0.6229, 0.0379], ["Si", 0.0991, 0.6863, 0.4177], ["O", 0.1521, 0.6024, 0.659], ["O", 0.1733, 0.3338, 0.5836], ["Si", 0.6059, 0.8946, 0.9092], ["O", 0.2361, 0.6048, 0.928], ["O", 0.3654, 0.5617, 0.5916], ["O", 0.595, 0.6201, 0.4605], ["O", 0.0003, 0.9849, 0.3706], ["Si", 0.2875, 0.0959, 0.8132], ["O", 0.5957, 0.2027, 0.4094], ["Si", 0.7206, 0.1597, 0.4388], ["O", 0.9345, 0.43, 0.8145], ["Si", 0.307, 0.0651, 0.4841], ["O", 0.4189, 0.1069, 0.8337], ["Si", 0.126, 0.6282, 0.001], ["Si", 0.9787, 0.817, 0.072], ["O", 0.0395, 0.735, 0.5301], ["O", 0.29, 0.7705, 0.6201], ["O", 0.58, 0.9732, 0.2203], ["O", 0.4578, 0.2814, 0.256], ["Si", 0.5461, 0.6936, 0.0358], ["Si", 0.2978, 0.0452, 0.2307], ["O", 0.1748, 0.9888, 0.2333], ["O", 0.8722, 0.4489, 0.3041], ["O", 0.0428, 0.1909, 0.4681], ["O", 0.8443, 0.123, 0.9711], ["O", 0.8162, 0.0423, 0.7828], ["Si", 0.0524, 0.6985, 0.6627], ["O", 0.5453, 0.8008, 0.5899], ["O", 0.2508, 0.1692, 0.7041], ["O", 0.7435, 0.9045, 0.6062], ["O", 0.3495, 0.7521, 0.8305], ["O", 0.5572, 0.4806, 0.6327], ["O", 0.7088, 0.718, 0.7122], ["O", 0.8742, 0.7372, 0.0657], ["O", 0.1325, 0.7971, 0.3453], ["O", 0.2257, 0.1621, 0.9156], ["Si", 0.9383, 0.3025, 0.774], ["Si", 0.0057, 0.4618, 0.3355], ["Si", 0.428, 0.4791, 0.6789], ["O", 0.4408, 0.621, 0.9969], ["O", 0.3056, 0.3766, 0.1294], ["O", 0.5972, 0.9103, 0.7743], ["O", 0.3722, 0.9646, 0.152], ["O", 0.4099, 0.5328, 0.8015], ["O", 0.5121, 0.4104, 0.4303], ["Al", 0.8205, 0.0247, 0.6306], ["Si", 0.6525, 0.8361, 0.6734], ["Si", 0.5525, 0.7459, 0.4555], ["Si", 0.6744, 0.9253, 0.3039], ["O", 0.6527, 0.6266, 0.0786], ["O", 0.0952, 0.7619, 0.0325], ["O", 0.0291, 0.2301, 0.8416], ["O", 0.4575, 0.217, 0.0487], ["O", 0.9629, 0.2954, 0.6424], ["O", 0.7235, 0.4445, 0.4766], ["O", 0.6636, 0.3681, 0.2811], ["O", 0.929, 0.6497, 0.6933], ["O", 0.3267, 0.1966, 0.5087], ["O", 0.7843, 0.8785, 0.2464], ["O", 0.9933, 0.8745, 0.1971], ["Si", 0.9182, 0.5195, 0.9107], ["Al", 0.5055, 0.1347, 0.9424], ["Al", 0.847, 0.9352, 0.8872], ["Si", 0.8311, 0.7022, 0.7698], ["O", 0.3456, 0.0426, 0.3563], ["O", 0.4244, 0.7712, 0.4294], ["O", 0.7244, 0.9248, 0.9593], ["O", 0.9584, 0.0192, 0.5827], ["O", 0.0276, 0.5952, 0.9139], ["O", 0.1328, 0.5569, 0.1113], ["O", 0.7446, 0.129, 0.565], ["Si", 0.1112, 0.2231, 0.9518], ["Al", 0.1636, 0.4144, 0.1299], ["O", 0.1749, 0.0223, 0.4948], ["O", 0.0567, 0.1301, 0.0363], ["Al", 0.3968, 0.8446, 0.5526], ["Si", 0.2575, 0.6379, 0.5812], ["Si", 0.0482, 0.3085, 0.5386], ["Si", 0.4954, 0.9232, 0.1261], ["O", 0.8088, 0.2537, 0.3949], ["O", 0.3764, 0.354, 0.6679], ["O", 0.1019, 0.7921, 0.7444], ["O", 0.898, 0.0844, 0.1798]]}, "structure_after_r2scan": {"lattice_angstrom": [[12.078, 0.141, 0.041], [0.141, 11.845, -0.303], [0.041, -0.303, 12.066]], "sites_fractional": [["O", 0.5849, 0.7632, 0.92], ["Si", 0.0411, 0.0575, 0.4897], ["O", 0.3733, 0.9808, 0.5633], ["Si", 0.9316, 0.0831, 0.0568], ["Si", 0.0856, 0.9074, 0.286], ["O", 0.0199, 0.5958, 0.3575], ["O", 0.8112, 0.2618, 0.8032], ["Si", 0.3741, 0.2635, 0.1562], ["Al", 0.2416, 0.8275, 0.7642], ["O", 0.6376, 0.157, 0.894], ["O", 0.8219, 0.6185, 0.871], ["O", 0.7426, 0.035, 0.3641], ["O", 0.2177, 0.6387, 0.446], ["O", 0.511, 0.7927, 0.1201], ["Si", 0.7642, 0.1544, 0.8617], ["O", 0.8686, 0.5041, 0.0261], ["O", 0.5273, 0.9748, 0.9967], ["Si", 0.5558, 0.3127, 0.3414], ["O", 0.8798, 0.8231, 0.8091], ["O", 0.2501, 0.9703, 0.7858], ["O", 0.2862, 0.1675, 0.1953], ["Si", 0.2827, 0.266, 0.6232], ["O", 0.6283, 0.8341, 0.3863], ["Si", 0.3605, 0.6322, 0.8839], ["O", 0.0162, 0.4108, 0.468], ["O", 0.9505, 0.9449, 0.0004], ["Si", 0.7748, 0.3731, 0.3668], ["Al", 0.8727, 0.9823, 0.2719], ["O", 0.1138, 0.3469, 0.0117], ["Si", 0.6008, 0.4922, 0.5017], ["O", 0.0883, 0.3986, 0.2558], ["Al", 0.7919, 0.6312, 0.032], ["Si", 0.0954, 0.689, 0.4181], ["O", 0.1535, 0.6002, 0.6476], ["O", 0.1691, 0.3344, 0.5967], ["Si", 0.6113, 0.8934, 0.9087], ["O", 0.2413, 0.6033, 0.9315], ["O", 0.363, 0.5535, 0.5788], ["O", 0.6052, 0.6218, 0.4598], ["O", 0.9968, 0.9893, 0.3672], ["Si", 0.2872, 0.0969, 0.8161], ["O", 0.5962, 0.2036, 0.4125], ["Si", 0.7189, 0.1571, 0.4431], ["O", 0.9386, 0.4307, 0.8121], ["Si", 0.2994, 0.056, 0.4849], ["O", 0.4166, 0.1028, 0.8412], ["Si", 0.1307, 0.6288, 0.0032], ["Si", 0.9795, 0.8229, 0.0663], ["O", 0.0414, 0.7427, 0.5336], ["O", 0.2935, 0.7657, 0.6222], ["O", 0.5803, 0.9752, 0.2217], ["O", 0.4592, 0.28, 0.2602], ["Si", 0.5497, 0.6942, 0.0274], ["Si", 0.2954, 0.0418, 0.2342], ["O", 0.1753, 0.9822, 0.2318], ["O", 0.8746, 0.4373, 0.3123], ["O", 0.047, 0.1901, 0.4697], ["O", 0.8399, 0.12, 0.9681], ["O", 0.8119, 0.0437, 0.7802], ["Si", 0.0546, 0.6988, 0.6609], ["O", 0.5498, 0.8038, 0.5895], ["O", 0.2569, 0.1777, 0.7149], ["O", 0.7452, 0.9016, 0.6049], ["O", 0.3446, 0.7555, 0.836], ["O", 0.5567, 0.486, 0.6291], ["O", 0.7153, 0.7176, 0.7094], ["O", 0.8764, 0.745, 0.0586], ["O", 0.1203, 0.7945, 0.3406], ["O", 0.217, 0.1554, 0.921], ["Si", 0.937, 0.2998, 0.7752], ["Si", 0.0051, 0.4579, 0.3431], ["Si", 0.4271, 0.479, 0.6688], ["O", 0.4463, 0.6217, 0.9871], ["O", 0.3023, 0.3747, 0.1385], ["O", 0.6004, 0.9107, 0.7765], ["O", 0.3738, 0.9671, 0.1487], ["O", 0.4056, 0.5367, 0.7906], ["O", 0.5161, 0.417, 0.4266], ["Al", 0.8176, 0.0247, 0.6287], ["Si", 0.6571, 0.8358, 0.6726], ["Si", 0.557, 0.7474, 0.4538], ["Si", 0.6736, 0.9234, 0.3024], ["O", 0.6562, 0.6283, 0.0699], ["O", 0.0979, 0.7659, 0.0328], ["O", 0.025, 0.2269, 0.8436], ["O", 0.4514, 0.2097, 0.0567], ["O", 0.9604, 0.2909, 0.6438], ["O", 0.7253, 0.4405, 0.4801], ["O", 0.6695, 0.3567, 0.2835], ["O", 0.9349, 0.6465, 0.6896], ["O", 0.3145, 0.1895, 0.5112], ["O", 0.7821, 0.8733, 0.2414], ["O", 0.9897, 0.8817, 0.1938], ["Si", 0.925, 0.5243, 0.9089], ["Al", 0.5053, 0.1322, 0.9462], ["Al", 0.8483, 0.9426, 0.8856], ["Si", 0.8367, 0.7034, 0.7667], ["O", 0.3409, 0.0308, 0.358], ["O", 0.4281, 0.7655, 0.433], ["O", 0.7283, 0.9244, 0.9571], ["O", 0.9545, 0.0228, 0.5802], ["O", 0.0354, 0.5943, 0.9145], ["O", 0.1362, 0.5628, 0.1132], ["O", 0.7386, 0.1285, 0.5681], ["Si", 0.1047, 0.2249, 0.9542], ["Al", 0.1629, 0.4185, 0.1329], ["O", 0.1692, 0.0132, 0.4936], ["O", 0.0444, 0.1442, 0.0425], ["Al", 0.3981, 0.8401, 0.558], ["Si", 0.2579, 0.6353, 0.5726], ["Si", 0.0485, 0.3089, 0.5444], ["Si", 0.4983, 0.9275, 0.1247], ["O", 0.81, 0.2449, 0.4008], ["O", 0.3799, 0.3522, 0.6589], ["O", 0.1037, 0.7902, 0.7481], ["O", 0.8852, 0.0851, 0.1789]]}, "run_times": ["r²SCAN and HSE06 on the channel's crystal in our DFT code (4 atoms): 11 s on 16 vCPUs (Intel Xeon).", "melt, quench and vibrations of the glass with PET-MAD, 6 runs (116 atoms): 2,184 to 2,346 s each on 4 vCPUs (AMD EPYC).", "r²SCAN relaxation of the glass in our DFT code, 6 runs (116 atoms): 107 to 225 s each on 16 vCPUs (AMD EPYC, Intel Xeon).", "levels of the glass in our DFT code, once with HSE06 and twice with dielectric-dependent PBE0, 6 runs (116 atoms): 189 to 423 s each on 16 vCPUs (AMD EPYC).", "melt and quench of the insulator on the channel with PET-MAD, 10 runs (293 atoms): 692 to 1,812 s each on 16 vCPUs (AMD EPYC, Intel Xeon).", "r²SCAN relaxation of the stack in our DFT code, 10 runs (383 atoms): 244 to 848 s each on 16 vCPUs (AMD EPYC, Intel Xeon)."]}